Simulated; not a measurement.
{"formula": "Tl2SnF6", "space_group": "P-3m1", "property": "spin–orbit splittings at the band edges", "method": {"name": "r²SCAN with spin–orbit coupling", "program": "dft", "known_error": "In our tests on 11 semiconductors with no atom heavier than tellurium, r²SCAN's split-off energies were typically 5% under the measured ones (in Carrier and Wei, arXiv:cond-mat/0403409), while its gaps are usually too narrow, and its spin splittings have had only one test against measurement (Sakano et al., arXiv:1205.3005)."}, "notes": ["The bands, and so the gap, were made self-consistent with spin–orbit coupling, with no atom moved.", "The crystal has an inversion, which with time reversal keeps every level twofold, so no band's spins are split.", "Coordinates of k are in the reciprocal axes of the conventional cell.", "The remaining notes are on the crystal's structure and ground state.", "Without spin–orbit coupling, the gap in r²SCAN of a halide of Tl or Pb is typically about 10% too narrow.", "With spin–orbit coupling a gap in r²SCAN is usually too narrow, so it needn't be nearer the real one than the gap without."], "caution": "The crystal's structure or ground state is in some doubt; see the notes after the results.", "values": {"r²SCAN_gap_without_the_coupling_eV": 4.79, "r²SCAN_gap_with_the_coupling_eV": 4.64, "valence_top_at": "near k = (0.21, 0.38, 0.29)", "conduction_bottom_at": "K", "valence_spin_splitting_meV": 0, "valence_spin_splitting_coefficient_α_eV_Å": 0, "conduction_spin_splitting_meV": 0, "conduction_spin_splitting_coefficient_α_eV_Å": 0}, "structure": {"cell": {"a": 6.042, "c": 4.798}, "sites": [["Tl", "2d", "1/3", "2/3", 0.3124], ["Sn", "1a", 0, 0, 0], ["F", "6i", 0.1574, 0.8426, 0.7715]], "relaxed_in": "r²SCAN", "starting_structure": "a calculated one from the Materials Project"}, "ground_state": {"method": "r²SCAN", "program": "dft", "energy_above_hull_meV_per_atom": 0, "magnetic_order": "none"}, "notes_on_the_results": {"notes": ["Without the coupling, neither edge is a threefold level that lies clear of the other bands, so no split-off energy is given.", "The remaining notes are on the crystal's structure and ground state.", "Learned potentials relaxed some other structures of this formula and put them higher, and DFT didn't calculate them, so one may still be lower."]}, "run_times": {"this_property": ["r²SCAN+SOC single point with band energies (9 atoms, 80 k-points, with a search for the band edges over many further k-points): 8 s on 16 vCPUs (AMD EPYC)."]}}